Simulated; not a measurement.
{"formula": "CsCoZrSe3", "space_group": "P2_1/m", "property": "relaxed structure and formation energy", "method": {"name": "r²SCAN+rVV10", "program": "dft"}, "notes": ["A learned potential took the relaxation's first steps, and DFT finished it. No distortion of lower symmetry was looked for, except any that an order of spins or orbitals brings, so the crystal may be unstable against one.", "The hull is built from a list of measured and predicted phases of these elements, in the same method. Most of those were relaxed by a learned potential and then loosely by DFT, which in a few left the potential's cell as it was.", "In our tests the cohesive energies of 22 transition metals missed by 0.4 eV per atom on average, and a compound carries its elements' errors in proportion.", "A label such as Se1 counts that element's sites, in the structure's order.", "Our list of phases has no other structure of this formula, so none was compared.", "r²SCAN's large moments can open a gap in a chalcogenide or pnictide of Fe, Co or Ni that is really a metal, as FeSe is, though a real gap may also be over twice as wide.", "r²SCAN+rVV10 can choose the wrong magnetic order, or give one to a crystal that really has none."], "values": {"formation_energy_eV_per_atom": -1.284, "energy_above_hull_meV_per_atom": 0, "cohesive_energy_eV_per_atom": 4.59, "band_gap_eV": 0.55, "gap_is_direct": false, "least_direct_gap_eV": 0.66, "density_g_per_cm3": 5.3, "volume_Å3_per_atom": 27.17, "magnetic_order": "antiferromagnetic", "kind_of_order_is_decided_in_this_method": true, "net_moment_μB_per_formula_unit": 0.0, "dimensions_of_bonding": 3, "is_polar": false, "nearest_neighbours_Å": {"Co–Se": 2.41, "Zr–Se": 2.64, "Cs–Se": 3.5}, "neighbours": {"Cs": "7 Se (2 at 3.50, 4 at 3.60 and 1 at 3.61 Å)", "Co": "4 Se (1 at 2.41, 1 at 2.46 and 2 at 2.47 Å), 2 Co at 2.79 Å and 2 Zr at 3.05 Å [CoSe₄ tetrahedron, angles 103 to 113°]", "Zr": "6 Se at 2.64 to 2.77 Å and 2 Co at 3.05 Å [ZrSe₆ octahedron, angles 83 to 100°]", "Se1": "1 Co at 2.41 Å, 2 Zr at 2.70 Å and 3 Cs (2 at 3.60 and 1 at 3.61 Å)", "Se2": "3 Zr (2 at 2.73 and 1 at 2.77 Å) and 2 Cs at 3.50 Å", "Se3": "3 Co (1 at 2.46 and 2 at 2.47 Å), 1 Zr at 2.64 Å and 2 Cs at 3.60 Å"}, "shortest_distances_of_other_pairs_Å": {"Cs–Cs": 3.86, "Zr–Zr": 3.86}, "lowest_mixture_of_other_formulas": [{"formula": "Cs2ZrSe3", "space_group": "Cmcm", "share_of_atoms": 0.5, "formation_energy_eV_per_atom": -1.641, "structure_is_from": "the Materials Project"}, {"formula": "ZrSe2", "space_group": "P-3m1", "share_of_atoms": 0.25, "formation_energy_eV_per_atom": -1.57, "structure_is_from": "the Materials Project"}, {"formula": "Co3Se4", "space_group": "Fd-3m", "share_of_atoms": 0.146, "formation_energy_eV_per_atom": -0.346, "structure_is_from": "the Materials Project"}, {"formula": "Co", "share_of_atoms": 0.104}], "energy_above_that_mixture_meV_per_atom": -20}, "structure": {"cell": {"a": 9.373, "b": 3.862, "c": 10.004, "beta": 115.81}, "sites": [["Cs", "2e", 0.238, 0.25, 0.2571], ["Co", "2e", 0.0814, 0.25, 0.6072], ["Zr", "2e", 0.6919, 0.25, 0.1625], ["Se", "2e", 0.12, 0.25, 0.8619], ["Se", "2e", 0.5219, 0.25, 0.8558], ["Se", "2e", 0.7926, 0.25, 0.4533]], "relaxed_in": "r²SCAN+rVV10", "before_relaxation": {"source": "a calculated one from the Alexandria database", "space_group": "P2_1/m", "cell": {"a": 9.635, "b": 3.845, "c": 10.13, "beta": 117.27}, "sites": [["Cs", "2e", 0.2284, 0.25, 0.2476], ["Co", "2e", 0.0835, 0.25, 0.5954], ["Zr", "2e", 0.69, 0.25, 0.1658], ["Se", "2e", 0.1228, 0.25, 0.8512], ["Se", "2e", 0.5242, 0.25, 0.8552], ["Se", "2e", 0.8036, 0.25, 0.4631]]}}, "notes_on_the_results": {"notes": ["Through its 4 Se, Co shares edges with 2 Co and 2 Zr, and corners with 2 Co (Co–Se–Co 103°) and 1 Zr. Through its 6 Se, Zr shares edges with 2 Co and 4 Zr, and a corner with 1 Co. That count leaves out Cs.", "The formation energy is relative to bcc Cs, ferromagnetic fcc Co (lower in r²SCAN+rVV10 than its usual form), ω-Zr (lower in r²SCAN+rVV10 than its usual form) and trigonal Se.", "The band gap is indirect, from a point near k = (0, 0.1, 0.08) to the zone-boundary point k = (0, 0, 0.5). The least direct gap lies at the zone-boundary point k = (0, 0, 0.5). Here k is in the reciprocal axes of the conventional cell."], "on_the_method": {"known_error": "On compounds with a large volume per atom in our tests, it missed measured formation enthalpies by 0.06 eV per atom and volumes by 1.7% on average. Its competing phases and elements may have used any of our builds. Put on one zero, their energies agreed within 0.13 meV per atom in nine of ten, but about one magnetic run in fifty ended in another state."}}, "run_times": {"relaxation_and_ground_state": ["The learned potential PET-OMat, first guess at the structure, which DFT may not use (12 atoms): 13 s on 4 vCPUs (AMD EPYC).", "r²SCAN+rVV10 single point, 4 runs (12 atoms): from 20 s (40 k-points, light settings) to 47 s (40 k-points, spin-polarised, light settings) on 4 vCPUs (Intel Xeon), summing to 2.2 min.", "r²SCAN+rVV10 single point, 12 runs (spin-polarised): from 10 s (12 atoms, 48 k-points, light settings) to 49 s (12 atoms, 120 k-points) on 16 vCPUs (Intel Xeon), summing to 5.6 min.", "r²SCAN+rVV10 relaxation, 2 runs (12 atoms, spin-polarised): 47 s (72 k-points, 10 steps) and 48 s (60 k-points, 5 steps) on 16 vCPUs (Intel Xeon).", "r²SCAN+rVV10 single point with band energies, 3 runs (12 atoms, 120 k-points, spin-polarised): from 49 s (bands at 15 k-points) to 2.0 min (bands at 128 k-points) on 16 vCPUs (Intel Xeon), summing to 3.8 min.", "Together these used 3.1 vCPU-hours."]}}